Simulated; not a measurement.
{"material": "amorphous SiO₂/largely crystalline HfO₂ with an oxide layer of 75% Ba and 25% Tb", "family": "dipole layers between amorphous silica and largely crystalline hafnia", "design": {"dopant": "Tb", "codopant": "Ba", "share": 75}, "added_cations_1e14_per_cm2": {"Ba": 5.44, "Tb": 1.81}, "method": "Learned potentials made this structure. NEP89 quenched the two films, and PET-MAD relaxed them, and then, with every mass set to 25 u, melted the middle of the stack at 5000 K, held it at 3200 K for 4.5 ps, cooled it to 1400 K in 9 ps and then to 100 K, and relaxed it. r²SCAN in our DFT code at 500 eV (PAW, Γ point, dipole correction) then relaxed it for up to 12 steps, towards 0.12 eV/Å. Atoms tagged 0 stayed where the potentials put them, and those tagged 2 moved as one body. The undoped stacks' and crystalline oxides' values were calculated beforehand in our DFT code, with the same PAW files. A threshold shift is the vacuum step of a blank, which is the same stack with a layer of HfO₂, less this stack's. The learned potential is poor for open 4f shells, so it melted Y in place of Tb, and only the DFT relaxation tells the two apart. There Tb is trivalent, with its 4f electrons held in the core, so their levels are left out of the gap.", "check_against_measurements": "This method missed its check: for six elements, differences between mean shifts were 0.32 V off, where 0.25 was allowed and predicting no change gives 0.44. That supports a large change's direction, and not its size. The other quantities are unchecked. No measured shift was compared for Ba. No measured shift was compared for Tb.", "limits": "There is no silicon channel, gate metal or fixed charge, and the layer was put at the interface by hand. The potentials have no explicit long-range electrostatics. PET-MAD's energies favour large dipoles more than r²SCAN's do, so it probably exaggerates differences between layers. The slab's free faces can set its gap. The melt's height is fixed by an assumed volume for each oxide, which the added thickness mostly repeats.", "note": "This is one small glass. Its step scatters from glass to glass by 0.6 to 1.2 V, depending on the layer, so only the mean of many is a prediction. A state's shares are as our DFT code divides it among the atoms, and another division would give other shares.", "caution": "Some of these results are doubtful; see the notes after them.", "zero_of_the_shifts": "The blank only adds HfO₂ to HfO₂, which should shift nothing, yet its vacuum step lies 0.26 ± 0.05 V from that of the stack with no layer, for an unknown cause. So the zero of these shifts is unsure by about that much, and those from the blank were mostly more negative than the measured ones.", "threshold_shift_of_all_cells_V": {"mean": -1.059, "standard_error": 0.084, "cells": 127, "mean_from_the_stack_with_no_layer": -0.798}, "r2SCAN": {"vacuum_step_hafnia_less_silica_eV": 0.021, "slab_gap_eV": 3.943, "highest_filled_state_shares": {"O": 0.94, "Si": 0.0, "Hf": 0.05, "Ba": 0.0, "Tb": 0.0}, "lowest_empty_state_shares": {"O": 0.69, "Si": 0.26, "Hf": 0.01, "Ba": 0.03, "Tb": 0.01}, "threshold_shift_V": -1.167, "largest_force_left_eV_per_angstrom": 0.452, "dopants": {"Ba": {"effective_coordination_number": 5.86, "oxygen_bond_angstrom": 2.751, "share_of_its_oxygens_on_Si": 0.69, "share_of_its_oxygens_on_Hf": 0.38}, "Tb": {"effective_coordination_number": 5.23, "oxygen_bond_angstrom": 2.251, "share_of_its_oxygens_on_Si": 0.64, "share_of_its_oxygens_on_Hf": 0.45}}, "Si_O_Si_bridges": 40, "oxygens_on_one_Si": 15, "O_O_bonds": 0}, "structure_from_the_learned_potentials": {"cell_angstrom": [10.5, 10.5, 30.0], "elements": "O O O O O O O O O Si O O Si Si O Si Si Si O O O O O O O Si O O O O O Si O O O O O O O O O O Si Si Si O Si O O O Si O O O Si Si O O Si Si Si O Si O Si Si O O Si O Si Si O Hf O O Hf Hf Hf O O Hf Hf O O O O Hf O O O O Hf Hf Hf Hf Hf O O O O Hf Hf O O O Hf O Hf O O O Hf Hf O O Hf O O Hf O Hf O O O Hf Hf O O O O O O Hf O O O O O O O O O O Ba Tb O O Tb Ba O O Ba O Ba Ba O Ba O O O", "tags": "01101110110101000101001000100111001000011100110111111101000100000100111121112212122111121122111111222112222212221121222222121221111122122212111111111111111111111", "positions_angstrom": [[2.528, 2.356, 8.033], [4.984, 7.326, 12.643], [8.591, 0.169, 10.693], [9.384, 2.866, 5.76], [10.028, 1.882, 14.953], [8.617, 1.486, 12.819], [0.795, 1.231, 12.643], [5.701, 1.542, 8.418], [4.755, 1.687, 10.784], [2.835, 6.925, 9.966], [9.777, 0.232, 6.03], [8.518, 6.523, 12.288], [1.121, 2.605, 8.807], [8.579, 1.77, 11.166], [4.651, 5.591, 5.49], [5.046, 5.304, 8.645], [5.757, 1.38, 6.806], [9.702, 9.692, 10.058], [10.267, 6.33, 7.846], [7.172, 2.351, 10.589], [6.161, 8.542, 8.148], [0.676, 4.146, 8.65], [2.512, 6.437, 13.296], [8.3, 8.687, 6.478], [2.06, 7.514, 8.631], [2.782, 2.344, 6.414], [4.653, 6.82, 9.459], [6.246, 7.569, 5.705], [6.214, 5.723, 7.613], [7.088, 4.463, 13.289], [2.982, 0.179, 11.551], [8.297, 5.464, 13.568], [2.756, 3.814, 5.726], [6.211, 10.37, 6.331], [3.295, 9.238, 16.552], [10.495, 1.789, 7.966], [9.468, 9.701, 8.484], [2.093, 6.323, 6.321], [4.251, 1.66, 6.192], [5.2, 9.45, 10.436], [1.633, 2.111, 10.291], [9.517, 8.163, 10.578], [6.706, 8.83, 6.651], [8.045, 3.649, 6.347], [3.406, 7.694, 12.762], [3.134, 8.957, 13.74], [3.29, 5.213, 6.309], [8.012, 6.564, 14.732], [5.353, 0.085, 12.868], [2.65, 5.43, 10.392], [4.604, 0.179, 11.459], [5.454, 4.048, 9.6], [4.397, 1.99, 15.388], [9.713, 2.739, 10.692], [1.117, 7.121, 7.36], [3.714, 3.438, 15.645], [1.428, 1.684, 5.766], [7.371, 4.934, 5.518], [9.78, 4.975, 8.612], [9.99, 0.93, 13.648], [6.162, 5.963, 6.008], [6.855, 2.518, 6.37], [9.676, 9.382, 6.914], [8.59, 4.231, 7.787], [10.389, 1.69, 6.334], [5.785, 8.162, 9.664], [3.717, 4.89, 7.839], [0.492, 8.458, 6.668], [8.551, 6.887, 10.734], [9.166, 5.563, 10.004], [5.795, 2.406, 9.79], [1.528, 0.78, 11.254], [3.436, 9.112, 24.51], [3.178, 4.29, 19.23], [1.575, 5.51, 18.822], [8.936, 5.833, 18.679], [1.687, 2.711, 24.079], [1.688, 7.96, 24.077], [10.25, 4.248, 19.1], [6.939, 6.671, 24.446], [3.636, 3.901, 17.226], [3.436, 5.296, 22.979], [5.188, 7.959, 24.078], [4.832, 4.58, 15.169], [8.152, 0.267, 18.498], [8.904, 2.972, 19.866], [6.932, 5.652, 20.922], [10.441, 0.046, 22.978], [8.685, 8.451, 17.064], [1.45, 3.222, 19.878], [10.435, 3.861, 24.503], [5.186, 9.426, 22.69], [1.811, 1.371, 20.34], [5.058, 0.913, 20.278], [5.269, 6.74, 20.343], [8.529, 6.478, 16.734], [5.544, 5.468, 16.879], [6.883, 7.93, 19.622], [10.438, 6.672, 24.446], [3.439, 1.421, 24.452], [1.688, 4.175, 22.688], [6.915, 9.24, 17.712], [3.107, 9.341, 18.486], [8.69, 9.43, 22.686], [1.69, 1.449, 22.498], [8.691, 6.701, 22.492], [8.687, 2.709, 24.072], [10.438, 9.113, 24.503], [8.68, 1.128, 20.256], [6.935, 3.86, 24.499], [5.184, 1.447, 22.492], [6.939, 1.42, 24.443], [8.605, 6.88, 20.37], [1.435, 7.071, 20.132], [5.187, 6.698, 22.494], [7.282, 4.684, 16.735], [5.186, 2.71, 24.073], [8.687, 4.178, 22.684], [8.693, 1.45, 22.49], [10.437, 5.295, 22.977], [1.69, 6.697, 22.494], [6.938, 0.044, 22.977], [1.476, 8.236, 18.459], [3.438, 3.862, 24.505], [3.506, 5.418, 20.868], [6.937, 5.295, 22.977], [3.438, 0.044, 22.983], [0.023, 0.487, 20.731], [5.155, 10.184, 18.7], [4.945, 5.47, 18.792], [3.575, 7.894, 19.948], [3.378, 0.057, 20.861], [1.69, 9.424, 22.686], [8.689, 7.962, 24.074], [6.904, 0.436, 20.899], [3.437, 6.67, 24.449], [10.438, 1.42, 24.449], [5.185, 4.176, 22.683], [2.005, 0.523, 18.574], [6.938, 9.111, 24.503], [3.978, 2.492, 19.861], [6.268, 7.284, 16.947], [10.204, 8.037, 20.418], [10.37, 5.504, 20.851], [0.858, 4.342, 11.915], [4.376, 10.315, 14.997], [0.683, 10.154, 10.466], [7.051, 7.369, 10.295], [0.334, 3.896, 15.583], [7.4, 8.863, 13.59], [9.662, 4.635, 13.814], [10.331, 5.921, 16.249], [4.687, 4.84, 12.552], [9.862, 9.906, 14.116], [1.401, 7.783, 15.333], [7.133, 2.581, 15.024], [2.876, 7.985, 11.154], [10.324, 0.225, 17.087], [6.378, 10.011, 15.915], [2.344, 3.633, 14.826], [10.436, 3.102, 17.502]]}, "structure_after_r2SCAN": {"cell_angstrom": [10.5, 10.5, 30.0], "elements": "O O O O O O O O O Si O O Si Si O Si Si Si O O O O O O O Si O O O O O Si O O O O O O O O O O Si Si Si O Si O O O Si O O O Si Si O O Si Si Si O Si O Si Si O O Si O Si Si O Hf O O Hf Hf Hf O O Hf Hf O O O O Hf O O O O Hf Hf Hf Hf Hf O O O O Hf Hf O O O Hf O Hf O O O Hf Hf O O Hf O O Hf O Hf O O O Hf Hf O O O O O O Hf O O O O O O O O O O Ba Tb O O Tb Ba O O Ba O Ba Ba O Ba O O O", "tags": "01101110110101000101001000100111001000011100110111111101000100000100111121112212122111121122111111222112222212221121222222121221111122122212111111111111111111111", "positions_angstrom": [[2.528, 2.356, 8.033], [4.809, 7.243, 12.716], [8.548, 0.184, 10.676], [9.384, 2.866, 5.76], [10.003, 1.829, 14.941], [8.527, 1.507, 12.818], [0.667, 1.111, 12.614], [5.701, 1.542, 8.418], [4.662, 1.688, 10.732], [2.813, 6.894, 9.954], [9.777, 0.232, 6.03], [8.404, 6.386, 12.242], [1.121, 2.605, 8.807], [8.517, 1.776, 11.179], [4.651, 5.591, 5.49], [5.046, 5.304, 8.645], [5.757, 1.38, 6.806], [9.641, 9.678, 10.068], [10.267, 6.33, 7.846], [7.094, 2.34, 10.637], [6.161, 8.542, 8.148], [0.676, 4.146, 8.65], [2.251, 6.478, 13.174], [8.3, 8.687, 6.478], [2.06, 7.514, 8.631], [2.782, 2.344, 6.414], [4.621, 6.821, 9.429], [6.246, 7.569, 5.705], [6.214, 5.723, 7.613], [6.786, 4.377, 13.282], [2.899, 0.174, 11.495], [8.021, 5.365, 13.516], [2.756, 3.814, 5.726], [6.211, 10.37, 6.331], [2.811, 9.298, 16.4], [10.495, 1.789, 7.966], [9.468, 9.701, 8.484], [2.093, 6.323, 6.321], [4.251, 1.66, 6.192], [5.148, 9.448, 10.427], [1.556, 2.098, 10.297], [9.422, 8.16, 10.613], [6.706, 8.83, 6.651], [8.045, 3.649, 6.347], [3.25, 7.68, 12.72], [2.946, 8.97, 13.626], [3.29, 5.213, 6.309], [7.669, 6.538, 14.592], [5.191, 0.131, 12.854], [2.618, 5.407, 10.388], [4.507, 0.191, 11.42], [5.44, 4.045, 9.588], [3.988, 2.143, 15.276], [9.623, 2.757, 10.662], [1.117, 7.121, 7.36], [3.107, 3.49, 15.399], [1.428, 1.684, 5.766], [7.371, 4.934, 5.518], [9.78, 4.975, 8.612], [9.867, 0.899, 13.641], [6.162, 5.963, 6.008], [6.855, 2.518, 6.37], [9.676, 9.382, 6.914], [8.59, 4.231, 7.787], [10.389, 1.69, 6.334], [5.74, 8.167, 9.651], [3.717, 4.89, 7.839], [0.492, 8.458, 6.668], [8.475, 6.862, 10.73], [9.122, 5.58, 9.964], [5.755, 2.403, 9.793], [1.435, 0.749, 11.234], [2.769, 9.144, 24.271], [2.458, 4.314, 18.884], [0.876, 5.575, 18.632], [8.349, 5.896, 18.496], [1.02, 2.744, 23.841], [1.02, 7.993, 23.838], [9.537, 4.257, 18.963], [6.271, 6.704, 24.207], [2.298, 3.729, 16.835], [2.769, 5.329, 22.74], [4.52, 7.992, 23.839], [4.184, 4.745, 15.203], [7.58, 0.348, 18.294], [8.148, 3.058, 19.737], [6.25, 5.663, 20.662], [9.773, 0.079, 22.74], [8.156, 8.512, 16.9], [0.779, 3.245, 19.605], [9.767, 3.894, 24.264], [4.518, 9.459, 22.451], [1.158, 1.41, 20.115], [4.421, 1.014, 20.052], [4.559, 6.682, 20.1], [8.225, 6.55, 16.559], [5.15, 5.744, 16.629], [6.209, 7.923, 19.35], [9.77, 6.705, 24.207], [2.771, 1.454, 24.213], [1.02, 4.208, 22.449], [6.362, 9.328, 17.562], [2.534, 9.397, 18.32], [8.022, 9.463, 22.447], [1.022, 1.482, 22.259], [8.023, 6.734, 22.253], [8.02, 2.742, 23.834], [9.771, 9.146, 24.265], [8.026, 1.196, 20.059], [6.267, 3.892, 24.26], [4.516, 1.48, 22.253], [6.271, 1.453, 24.204], [7.929, 6.935, 20.159], [0.756, 7.131, 19.915], [4.52, 6.731, 22.256], [6.838, 4.872, 16.576], [4.518, 2.743, 23.834], [8.019, 4.211, 22.446], [8.025, 1.483, 22.251], [9.769, 5.328, 22.739], [1.022, 6.73, 22.256], [6.27, 0.076, 22.738], [0.86, 8.346, 18.269], [2.77, 3.895, 24.267], [2.898, 5.39, 20.584], [6.269, 5.328, 22.739], [2.77, 0.077, 22.744], [-0.623, 0.537, 20.471], [4.568, 10.265, 18.493], [4.19, 5.521, 18.363], [2.944, 7.922, 19.762], [2.745, 0.125, 20.613], [1.023, 9.457, 22.447], [8.021, 7.995, 23.835], [6.253, 0.466, 20.663], [2.77, 6.703, 24.211], [9.77, 1.453, 24.211], [4.517, 4.209, 22.444], [1.425, 0.585, 18.358], [6.27, 9.144, 24.264], [3.369, 2.579, 19.537], [5.693, 7.572, 16.564], [9.523, 8.094, 20.182], [9.699, 5.559, 20.652], [0.699, 4.351, 11.993], [3.98, 10.454, 14.918], [0.639, 10.107, 10.426], [6.977, 7.351, 10.296], [0.144, 3.93, 15.621], [7.024, 8.838, 13.648], [9.354, 4.526, 13.86], [10.012, 6.035, 16.101], [4.392, 4.729, 12.525], [9.632, 9.873, 14.096], [1.018, 7.882, 15.038], [6.945, 2.562, 15.192], [2.849, 7.997, 11.094], [9.805, 0.082, 16.986], [5.989, 10.25, 15.789], [1.991, 3.65, 14.241], [9.528, 3.201, 17.304]]}, "notes_on_the_results": {"known_limit": "Where our DFT code holds a lanthanide's 4f shell in the core, it uses pslibrary's PAW files with an added f projector. That projector was set by agreement with VASP, so a repeat in VASP isn't wholly independent. "}, "run_times": ["melt and quench of 2 cells with the learned potential PET-MAD, 64 runs (161 atoms): 2,252 to 5,806 s each on 4 vCPUs (AMD EPYC, Intel Xeon).", "r²SCAN relaxation in our DFT code, 127 runs (161 atoms): 147 to 1,047 s each on 16 vCPUs (AMD EPYC, Intel Xeon).", "HSE06 single point in our DFT code, 4 runs (161 atoms): 501 to 868 s each on 16 vCPUs (AMD EPYC, Intel Xeon)."]}